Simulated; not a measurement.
{"formula": "SnNb3S6", "space_group": "P6_322", "property": "Bader charges", "method": {"name": "r²SCAN, with Bader's analysis of the density", "program": "our DFT code", "known_error": "In our tests on over 100 crystals, our DFT code's and VASP's mean charges of an element differed by 0.01 e in the median, and by about 0.3 e at most, in perchlorates, where our DFT code's match a calculation with all the electrons."}, "notes": ["A Bader charge is not an oxidation state: in a salt it's usually smaller, and in an alloy it also counts how the atoms share the space.", "Our own script averages the atoms' charges, and gives any maximum of the density on a bond between two like atoms of a non-metal or metalloid to those atoms.", "Electrons between the atoms, as in an electride, count as an atom's unless the density has a maximum there.", "The values leave out spin–orbit coupling."], "structure": {"cell": {"a": 5.827, "c": 14.481}, "sites": [["Sn", "2c", "1/3", "2/3", 0.25], ["Nb", "2a", 0, 0, 0], ["Nb", "4f", "1/3", "2/3", 0.5012], ["S", "12i", -0.0003, 0.3325, 0.6072]], "relaxed_in": "r²SCAN", "starting_structure": "a calculated one from the Materials Project"}, "values": {"mean_charges_e": {"Sn": 1.2, "Nb": 1.6, "S": -1.0}, "mean_basin_volumes_Å3": {"Sn": 24.1, "Nb": 13.1, "S": 24.6}}, "ground_state": {"method": "r²SCAN", "program": "our DFT code", "energy_above_hull_meV_per_atom": 0, "magnetic_order": "none"}, "run_times": {"this_property": ["Our DFT code, r²SCAN single point with Bader charges (20 atoms, 324 k-points): 23 s on 16 vCPUs (AMD EPYC)."]}}